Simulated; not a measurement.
{"formula": "Ba8As5", "space_group": "C2/m", "property": "band gap", "method": {"name": "HSE06, without phonons or spin–orbit coupling", "program": "dft", "known_error": "In our tests HSE06 closed several narrow gaps, of up to 0.3 eV, and an optical one of 0.75 eV. A zero can also be false where the real crystal has a lower symmetry."}, "caution": "The crystal's structure or ground state is in some doubt; see the notes after the results.", "structure": {"cell": {"a": 15.309, "b": 9.575, "c": 10.891, "beta": 130.82}, "sites": [["Ba", "4i", 0.004, 0, 0.6992], ["Ba", "4i", 0.4623, 0, 0.6659], ["Ba", "8j", 0.2228, 0.2172, 0.1684], ["As", "2a", 0, 0, 0], ["As", "4h", 0, 0.2629, 0.5], ["As", "4i", 0.2868, 0, -0.0027]], "relaxed_in": "r²SCAN+rVV10", "starting_structure": "a calculated one from the Alexandria database"}, "values": {"band_gap_eV": 0.0}, "ground_state": {"method": "r²SCAN+rVV10", "program": "dft", "energy_above_hull_meV_per_atom": 123, "band_gap_eV": 0.0, "magnetic_order": "ferromagnetic", "kind_of_order_is_decided_in_this_method": false}, "notes_on_the_results": {"notes": ["The valence and conduction bands overlap, by at least 0.36 eV.", "Neither spin has a gap at the Fermi level in HSE06.", "The remaining notes are on the crystal's structure and ground state.", "The magnetic order is undecided, since a rougher run with opposed spins, which are slight within the atomic spheres, ended near or below parallel spins and wasn't followed up. DFT often gives a metal weak moments that the real one lacks, so this one's may not be real."]}, "run_times": {"this_property": ["HSE06 single point with band energies (13 atoms, 3×3×3 k-mesh, bands at 9 k-points, spin-polarised): 2.0 min on 32 vCPUs (Intel Xeon)."]}}